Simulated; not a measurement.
{"formula": "GdCuO3", "space_group": "Pnma", "property": "effective masses", "method": {"name": "r²SCAN without spin–orbit coupling or phonons, as the bare bands' conductivity masses, averaged over each edge's carriers at 300 K", "program": "The DFT code and BoltzTraP2 26.3.1", "known_error": "We have no test on magnets or on bands as narrow as its holes', whose masses depend strongly on the functional, and whose real carriers often hop as small polarons."}, "notes": ["A carrier's mass is the harmonic mean over directions.", "The distance to the next band is the least at one k-point, among the states within 0.1 eV of the edge.", "Spin–orbit coupling on its heavy atoms can change the masses markedly.", "The moments are held in their order, which a real crystal may have lost at 300 K. Another order, even of nearly the same energy, can halve or double a heavy mass.", "Coordinates of k are in the reciprocal axes of the conventional cell.", "The remaining notes are on the crystal's structure and ground state.", "r²SCAN can choose the wrong magnetic order, or give one to a crystal that really has none."], "caution": "Some of these results are doubtful; see the notes after them.", "structure": {"cell": {"a": 6.292, "b": 7.027, "c": 5.253}, "sites": [["Gd", "4c", 0.1034, 0.25, 0.4747], ["Cu", "4a", 0, 0, 0], ["O", "4c", 0.4608, 0.25, 0.6132], ["O", "8d", 0.1554, 0.5476, 0.7113]], "relaxed_in": "r²SCAN", "starting_structure": "a calculated one from the Open Quantum Materials Database"}, "values": {"electron_mass_mₑ": 1.5, "electron_masses_by_direction_mₑ": {"along b": 0.8, "along a": 2.7, "along c": 2.9}, "electron_density_of_states_mass_mₑ": 2.7, "effective_density_of_conduction_states_at_300_K_per_cm3": 1.1e+20, "conduction_bottom_at": "near k = (0, 0, 0.31)", "distance_to_the_next_conduction_band_of_its_spin_eV": 0.2, "hole_mass_mₑ": 3.2, "hole_masses_by_direction_mₑ": {"along b": 2.7, "along c": 2.8, "along a": 4.5}, "hole_density_of_states_mass_mₑ": 5.1, "effective_density_of_valence_states_at_300_K_per_cm3": 2.9e+20, "valence_top_at": "zone-boundary point k = (0.5, 0, 0.5)", "distance_to_the_next_valence_band_of_its_spin_eV": 0.0}, "ground_state": {"method": "r²SCAN", "program": "dft", "energy_above_hull_meV_per_atom": 28, "magnetic_order": "antiferromagnetic", "kind_of_order_is_decided_in_this_method": false}, "notes_on_the_results": {"notes": ["Two bands of one spin meet at the valence top.", "HSE06 puts the valence top at Γ, so the holes' masses may differ from these.", "The gap of these bands, 0.40 eV, is well under HSE06's, 1.54, but HSE06 can overstate the gaps of such compounds, so either may be the nearer.", "The remaining notes are on the crystal's structure and ground state.", "Learned potentials relaxed some other structures of this formula and put them higher, and DFT didn't calculate them, so one may still be lower.", "The magnetic order is undecided, since the lowest states are too close to rank with confidence.", "In r²SCAN, a gap as narrow as this crystal's is often half the real one, or less."]}, "run_times": {"this_property": ["r²SCAN single point with band energies, 7 runs (20 atoms, 160 k-points, spin-polarised): from 31 s (bands at 2 k-points) to 1.7 min (bands at 320 k-points) on 16 vCPUs (AMD EPYC), summing to 7.9 min.", "BoltzTraP2, band interpolation and Boltzmann transport (20 atoms, 20 bands, 584 irreducible k-points): 29 s on 4 vCPUs (Intel Xeon).", "Together these used 2.1 vCPU-hours."]}}